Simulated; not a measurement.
{"formula": "Ba2Cu2AlF11", "space_group": "P3_2", "property": "electric field gradients and quadrupole couplings", "method": {"name": "r²SCAN+U (U = 3 eV on Cu)", "program": "dft", "known_error": "In our tests on 74 crystals, none a known magnet or with a U, 83 quadrupole couplings lay typically 10% from the measured ones, but small ones can be far off, and in four salts with nearly degenerate d orbitals Fe's Mössbauer splittings were mostly 1.6 to 3 times too large."}, "notes": ["The gradients are for atoms at rest. Vzz is the tensor's principal value of largest size. A coupling is the size of eQVzz/h, for the isotope's tabulated quadrupole moment Q (Stone, IAEA, INDC(NDS)-0833, 2021). A site's number counts its element's sites in the structure's order.", "The gradients are those of the magnetic state, whose order, uneven filling of the orbitals or slight distortion can give a site a gradient or an asymmetry that the structure's symmetry forbids. Where it makes a site's atoms differ, the largest is given. An NQR line leaves out the hyperfine field of that order, which would split it.", "The remaining notes are on the crystal's structure and ground state.", "In our tests on five chlorides and bromides, the gap in r²SCAN with a U was up to 1.5 eV too narrow. We have tested no fluoride, whose gap may be several eV too narrow.", "r²SCAN+U can choose the wrong magnetic order, or give one to a crystal that really has none."], "caution": "Some of these results are doubtful; see the notes after them.", "values": {"sites": {"Ba1": {"Vzz_1e21_V_per_m2": 7.7, "asymmetry": 0.5, "isotope": "137Ba", "quadrupole_coupling_size_MHz": 43.9, "highest_NQR_line_MHz": 22.9}, "Ba2": {"Vzz_1e21_V_per_m2": -5.14, "asymmetry": 0.89, "isotope": "137Ba", "quadrupole_coupling_size_MHz": 29.3, "highest_NQR_line_MHz": 16.5}, "Cu1": {"Vzz_1e21_V_per_m2": -20.4, "asymmetry": 0.08, "Vzz_axis": "at 88° to its shortest bond (to F)", "isotope": "63Cu", "quadrupole_coupling_size_MHz": 109, "highest_NQR_line_MHz": 54.3}, "Cu2": {"Vzz_1e21_V_per_m2": -20.5, "asymmetry": 0.45, "Vzz_axis": "at 86° to its shortest bond (to F)", "isotope": "63Cu", "quadrupole_coupling_size_MHz": 109, "highest_NQR_line_MHz": 56.4}, "Al": {"Vzz_1e21_V_per_m2": 0.43, "asymmetry": 0.86, "isotope": "27Al", "quadrupole_coupling_size_MHz": 1.51, "highest_NQR_line_MHz": 0.409}, "F1": {"Vzz_1e21_V_per_m2": 4.47, "asymmetry": 0.19}, "F2": {"Vzz_1e21_V_per_m2": 6.46, "asymmetry": 0.35}, "F3": {"Vzz_1e21_V_per_m2": 8.68, "asymmetry": 0.11}, "F4": {"Vzz_1e21_V_per_m2": -9.19, "asymmetry": 0.98}, "F5": {"Vzz_1e21_V_per_m2": 5.81, "asymmetry": 0.16}, "F6": {"Vzz_1e21_V_per_m2": 5.8, "asymmetry": 0.29}, "F7": {"Vzz_1e21_V_per_m2": 7.78, "asymmetry": 0.88}, "F8": {"Vzz_1e21_V_per_m2": 8.77, "asymmetry": 0.07}, "F9": {"Vzz_1e21_V_per_m2": -7.14, "asymmetry": 0.78}, "F10": {"Vzz_1e21_V_per_m2": 5.04, "asymmetry": 0.19}, "F11": {"Vzz_1e21_V_per_m2": 8.2, "asymmetry": 0.1}}}, "structure": {"cell": {"a": 7.302, "c": 14.069}, "sites": [["Ba", "3a", 0.0101, 0.1705, 0], ["Ba", "3a", 0.5241, 0.2049, 0.8016], ["Cu", "3a", 0.1031, 0.4614, 0.7472], ["Cu", "3a", 0.3289, 0.313, 0.5789], ["Al", "3a", 0.1631, 0.5047, 0.2645], ["F", "3a", 0.0016, 0.2472, 0.3175], ["F", "3a", 0.0422, 0.4003, 0.1533], ["F", "3a", 0.044, 0.1753, 0.5409], ["F", "3a", 0.0729, 0.7397, 0.044], ["F", "3a", 0.0769, 0.6222, 0.5843], ["F", "3a", 0.2234, 0.5475, 0.8933], ["F", "3a", 0.2591, 0.5949, 0.386], ["F", "3a", 0.3026, 0.1141, 0.1165], ["F", "3a", 0.4226, 0.3464, 0.4458], ["F", "3a", 0.4295, 0.3875, 0.9571], ["F", "3a", 0.5787, 0.19, 0.2867]], "relaxed_in": "r²SCAN+U (U = 3 eV on Cu)", "starting_structure": "a calculated one from the Materials Project"}, "ground_state": {"method": "r²SCAN+U", "program": "dft", "energy_above_hull_meV_per_atom": 0, "magnetic_order": "ferrimagnetic"}, "notes_on_the_results": {"notes": ["By Löwdin's projections, Cu1's d orbitals hold 9.17 electrons, and dxy + dx²−y² − (dxz + dyz)/2 − dz² is −0.76, with z along the axis of Vzz; Cu2's d orbitals hold 9.17 electrons, and dxy + dx²−y² − (dxz + dyz)/2 − dz² is −0.74, with z along the axis of Vzz. These counts move charge from anions to cations, so they compare only between sites with like neighbours, and to about 0.03 electron. A positive imbalance makes Vzz more positive, but uneven p orbitals, which aren't counted, often outweigh it.", "Where the asymmetry is near 1, Vzz's sign and axis say little.", "The remaining notes are on the crystal's structure and ground state.", "Its opposed Cu moments are equal, as in an antiferromagnet, and it counts as ferrimagnetic only because no symmetry relates their sites.", "The electrons with a U may settle in several states, and this is the lowest that a search found in this cell."]}, "run_times": {"this_property": ["r²SCAN+U single point with electric field gradients (48 atoms, 72 k-points, spin-polarised): 4.9 min on 16 vCPUs (AMD EPYC).", "r²SCAN+U single point (48 atoms, 72 k-points, spin-polarised): 5.7 min on 16 vCPUs (AMD EPYC).", "Together these used 2.8 vCPU-hours."]}}